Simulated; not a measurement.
{"molecule": "Pt(MeCp)Me3", "what": "The cross section and rate for the ionisation of trimethyl(methylcyclopentadienyl)platinum by electrons, with its polarisability, in the gas", "formula": "C9H16Pt", "ligands": {"MeCp": "methylcyclopentadienyl", "Me": "methyl"}, "about": "Each species is calculated as one molecule in vacuum, in its lowest form found. Molecules are chosen to fill series, and some have never been made.", "series": ["The ions of PtMe3X, in the gas", "The ions of Pt(MeCp)Meₙ, in the gas"], "method": {"structure": "The lowest form found of the neutral, a singlet, from starts that the learned potential OrbMol-v2 proposed. It was relaxed in ωB97X-D3(BJ), in PySCF.", "cross_section": "The binary-encounter-Bethe (BEB) model of Kim and Rudd (Phys. Rev. A 50, 3954), a formula with no fitted constant, on the binding and kinetic energies of Hartree–Fock orbitals from PySCF 2.15.1. Those are in def2-TZVP. The level with the largest share (95%) of the orbital that ωB97X-D3(BJ)'s ion lacks is moved to ωB97M-V's vertical ionisation energy, as is any that lies above that, and the others keep Hartree–Fock's energies, which are often too deep. The rates depend strongly on those levels, so they're rougher than the peak. It's the total over all the ions that a collision gives, but leaves out excitation followed by autoionisation. Orbitals of like energies are listed together. Atoms beyond Ne have that basis uncontracted, and SBKJC core potentials, after Huo and Kim (Chem. Phys. Lett. 319, 576). Ionisation from those cores is left out.", "on_G₀W₀'s_levels": "The same sum, on ωB97X-D3(BJ)'s orbitals in that basis, with their binding energies from PySCF's G₀W₀ (density-fitted, by analytic continuation), and with no level moved. Each estimates a band of the photoelectron spectrum, without spin–orbit coupling, though beyond about 20 eV a real band often breaks up into satellites. Levels that DFT puts deeper than 40 eV only keep DFT's energies, and are marked so. A level's make-up is Löwdin's, in the free atoms' orbitals.", "dipole_and_polarisability": "ωB97M-V without its VV10 term, in PySCF, with all electrons in x2c-TZVPPall and diffuse functions. The polarisability is the electronic part alone, from the dipole in small static fields."}, "checks_against_measurements": ["On 1 measured peak cross section of a transition metal's compound, BEB on Hartree–Fock's levels is off by 0.30 Å² (2.0%), but that is too few to judge. BEB on G₀W₀'s levels is off by 9.7%.", "The rates, and the cross sections away from the peak, aren't checked.", "On 23 measured first photoelectron bands of transition metals' compounds (mostly closed shells), G₀W₀ is off by a mean of 0.25 eV (2.6%) and at most 0.7 eV, which passes the limit of 5% that was set beforehand. Their deeper levels aren't checked.", "On 16 measured polarisabilities (of hydrides, halides, three metallocenes and OsO4), ωB97M-V is off by a mean of 0.31 Å³ (3.6%), which passes the limit of 6% that was set beforehand, as do its trends. It had no case like this one, so this counts as unchecked."], "vertical_ionisation_energy_eV": {"ωB97M-V": 7.9, "PBE0-D3(BJ)": 7.73, "r²SCAN-D4": 7.6, "B2GP-PLYP-D3(BJ)": 7.85}, "Hartree–Fock_orbitals_[binding_eV,kinetic_eV,electrons]": [[8.4, 34.4, 4, "moved to the ionisation energy"], [10.7, 37.2, 2], [11.8, 53.3, 6], [12.9, 44.2, 4], [13.8, 28.5, 6], [14.0, 33.8, 2], [14.5, 37.9, 2], [14.9, 26.7, 2], [15.3, 32.2, 4], [15.7, 33.4, 4], [16.0, 29.9, 4], [16.5, 25.2, 2], [19.1, 31.8, 2], [20.2, 33.1, 2], [20.7, 35.2, 2], [24.2, 34.7, 4], [25.0, 37.8, 2], [25.1, 32.4, 2], [26.6, 40.8, 2], [28.2, 38.4, 2], [32.6, 37.6, 2], [71.5, 64.0, 6], [121.7, 49.1, 2], [305.8, 435.9, 18]], "BEB_cross_section_Å²": {"8 eV": 0.0429, "10 eV": 0.948, "12 eV": 1.96, "15 eV": 4.43, "20 eV": 10.4, "30 eV": 19.3, "50 eV": 26.7, "70 eV": 28.3, "100 eV": 27.6, "200 eV": 22.0, "500 eV": 12.9, "1000 eV": 7.84}, "its_peak": {"eV": 74, "Å²": 28.3}, "BEB_rate_coefficient_for_Maxwellian_electrons_m³_per_s": {"kT = 2 eV": {"value": 1.2e-15, "with_the_methods'_highest_and_lowest_ionisation_energies": [1.2e-15, 1.4e-15]}, "kT = 3 eV": {"value": 7.2e-15, "with_the_methods'_highest_and_lowest_ionisation_energies": [7.2e-15, 8e-15]}, "kT = 5 eV": {"value": 4.1e-14, "with_the_methods'_highest_and_lowest_ionisation_energies": [4.1e-14, 4.3e-14]}, "kT = 10 eV": {"value": 2e-13, "with_the_methods'_highest_and_lowest_ionisation_energies": [2e-13, 2e-13]}}, "on_G₀W₀'s_levels": {"G₀W₀_levels_[binding_eV,kinetic_eV,electrons,make-up]": [[8.0, 39.6, 4, "75% C 2p"], [9.2, 53.7, 2, "58% Pt 5d, 28% C 2p"], [9.8, 52.4, 4, "60% Pt 5d, 28% C 2p"], [10.4, 35.7, 2, "65% C 2p"], [11.8, 43.9, 4, "48% C 2p, 39% Pt 5d"], [12.8, 31.3, 8, "60% C 2p, 33% H 1s"], [13.1, 38.7, 2, "85% C 2p"], [13.8, 27.7, 2, "62% C 2p, 29% H 1s"], [13.9, 31.9, 6, "62% C 2p, 24% H 1s"], [14.1, 33.9, 2, "56% C 2p, 25% H 1s"], [14.4, 29.0, 2, "54% C 2p, 26% H 1s"], [14.8, 29.4, 2, "61% C 2p, 31% H 1s"], [14.9, 25.3, 2, "77% C 2p"], [17.0, 33.5, 2, "59% C 2p, 21% H 1s"], [17.9, 32.5, 2, "51% C 2p, 25% H 1s"], [18.3, 35.9, 2, "51% C 2p, 24% C 2s"], [21.1, 35.8, 4, "52% C 2s, 40% H 1s"], [21.7, 39.8, 2, "46% C 2s, 28% C 2p"], [21.9, 32.0, 2, "52% C 2s, 38% H 1s"], [22.6, 41.6, 2, "54% C 2s, 30% C 2p"], [24.1, 39.0, 2, "57% C 2s, 24% C 2p"], [27.3, 38.1, 2, "63% C 2s, 25% C 2p"], [63.7, 64.5, 6, "99% Pt 5p", "DFT's"], [109.7, 50.3, 2, "96% Pt 5s", "DFT's"], [279.8, 435.5, 18, "99% C 1s", "DFT's"]], "BEB_cross_section_Å²": {"8 eV": 0.0123, "10 eV": 0.946, "12 eV": 2.56, "15 eV": 6.33, "20 eV": 13.7, "30 eV": 23.9, "50 eV": 31.8, "70 eV": 33.1, "100 eV": 32.0, "200 eV": 25.1, "500 eV": 14.6, "1000 eV": 8.84}, "its_peak": {"eV": 70, "Å²": 33.1}, "BEB_rate_coefficient_for_Maxwellian_electrons_m³_per_s": {"kT = 2 eV": 1.4e-15, "kT = 3 eV": 9.3e-15, "kT = 5 eV": 5.3e-14, "kT = 10 eV": 2.5e-13}, "agreement": "Its first level, at 7.95 eV, is within 1% of ωB97M-V's vertical ionisation energy without its spin–orbit shift. Its peak is 17% above that on Hartree–Fock's levels, and its rate at kT = 3 eV is 29% above theirs."}, "in_ωB97M-V": {"dipole_moment_D": 2.05, "mean_polarisability_Å³": 21.7}, "atoms_in_ωB97X-D3(BJ)_Å": "Pt 0.000 0.000 0.000; C -1.848 0.801 1.125; C -1.957 1.239 -0.234; C -1.973 2.664 -0.703; C -2.054 0.081 -1.058; C -2.040 -1.079 -0.205; C -1.921 -0.633 1.133; H -1.783 1.449 1.998; H -1.636 2.739 -1.747; H -1.317 3.293 -0.084; H -2.994 3.076 -0.645; H -2.164 0.081 -2.143; H -2.113 -2.116 -0.532; H -1.871 -1.269 2.017; C 1.369 -0.511 1.437; H 1.118 0.009 2.375; H 2.394 -0.236 1.152; H 1.334 -1.598 1.609; C 1.267 1.536 -0.468; H 1.258 2.278 0.346; H 0.915 2.015 -1.396; H 2.301 1.199 -0.622; C 1.145 -1.136 -1.267; H 0.991 -0.804 -2.305; H 2.217 -1.064 -1.032; H 0.842 -2.191 -1.180", "run_times": ["ωB97X-D3(BJ) relaxations of a neutral species, with its vibrations, and its single points in four functionals and with spin–orbit coupling, and its ions at that structure, its Hartree–Fock orbitals and its dipole in small fields, in PySCF (26 atoms): 1,848 s on 16 vCPUs (AMD EPYC).", "ωB97X-D3(BJ) single points of a neutral and its cation, with the neutral's Hartree–Fock orbitals and G0W0 levels, in PySCF (26 atoms): 294 s on 16 vCPUs (AMD EPYC)."]}